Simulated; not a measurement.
{"formula": "HfZr2Rh", "space_group": "P4/mmm", "property": "electric field gradients and quadrupole couplings", "method": {"name": "r²SCAN", "program": "dft", "known_error": "In our tests on 74 crystals, 83 quadrupole couplings of various elements lay typically 10% from the measured ones, and within 25% four times in five, though small ones can be far off."}, "notes": ["The gradients are for atoms at rest. Vzz is the tensor's principal value of largest size. A coupling is the size of eQVzz/h, for the isotope's tabulated quadrupole moment Q (Stone, IAEA, INDC(NDS)-0833, 2021).", "Spin–orbit coupling is left out, which can move the gradients at and beside Hf. In our tests it moved some heavy elements' by next to nothing, and Bi's in Bi₂Se₃ by over half."], "caution": "Some of these results are doubtful; see the notes after them.", "structure": {"cell": {"a": 3.305, "c": 7.331}, "sites": [["Hf", "1a", 0, 0, 0], ["Zr", "2h", 0.5, 0.5, 0.2795], ["Rh", "1b", 0, 0, 0.5]], "relaxed_in": "r²SCAN", "starting_structure": "a calculated one from the Alexandria database"}, "values": {"sites": {"Hf": {"Vzz_1e21_V_per_m2": 18.6, "asymmetry": 0.0, "Vzz_axis": "along c", "isotope": "177Hf", "quadrupole_coupling_size_MHz": 1518, "highest_NQR_line_MHz": 325}, "Zr": {"Vzz_1e21_V_per_m2": 1.12, "asymmetry": 0.0, "isotope": "91Zr", "quadrupole_coupling_size_MHz": 4.78, "highest_NQR_line_MHz": 1.43}, "Rh": {"Vzz_1e21_V_per_m2": -3.11, "asymmetry": 0.0}}}, "ground_state": {"method": "r²SCAN", "program": "dft", "energy_above_hull_meV_per_atom": 60, "magnetic_order": "none"}, "notes_on_the_results": {"notes": ["At Zr and Rh, a coarser mesh of k-points may change the gradient by up to a quarter, or by 0.04 × 10²¹ V/m² where it is small."]}, "run_times": {"this_property": ["r²SCAN single point with electric field gradients (4 atoms, 12,500 k-points): 22 s on 16 vCPUs (Intel Xeon).", "r²SCAN single point with electric field gradients (4 atoms, 5,054 k-points): 40 s on 4 vCPUs (Intel Xeon).", "Together these used 8.5 vCPU-minutes."]}}